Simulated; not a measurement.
{"formula": "SrCuScSe3", "space_group": "P2_1/m", "property": "point defect", "of": {"defect": "interstitial H"}, "method": {"name": "r²SCAN supercell at one k-point, searched from several starting structures in PBEsol, corrected for its size, and set against HSE06's band edges", "program": "VASP 6.6.1, with our DFT code for the band edges and the permittivity, and pydefect 0.10.1 for the correction", "known_error": "Hydrogen's levels were 0.07 eV from measured ones on average in eight semiconductors; formation energies were 0.5 eV off for Schottky and Frenkel pairs, nearly all in halides, and a like calculation of neutral oxygen vacancies was 0.8 eV off."}, "notes": ["Charges from +1 to −1 were calculated, in a supercell of 48 atoms whose images lie 10.4 Å apart. There, at one mean-value k-point, away from Γ, VASP relaxed twelve defect structures with PBEsol, and then, with r²SCAN, the best at each charge that the defect held. A relaxation stops, often at its first step in the second functional, once it is predicted to gain under 4 meV more in the first or 8 meV in the second, and that gain is counted. One that runs out of steps may have up to 50 meV left. The size correction (after Kumagai and Oba) uses a static permittivity of 12.4 to 18.1 by axis.", "H₂ is taken as no richer than at 1000 K and 1 bar, and all else is at 0 K.", "Only its likeliest places were calculated, so a lower one may have been missed. Only the nearest neighbours are listed, so longer bonds may be left out.", "The remaining notes are on the crystal's structure and ground state.", "r²SCAN puts Cu's and Ag's filled d levels too high, so such a compound's gap is typically 0.6 to 1.1 eV too narrow, and can close."], "caution": "The crystal's structure or ground state is in some doubt; see the notes after the results.", "structure": {"cell": {"a": 8.25, "b": 3.975, "c": 8.936, "beta": 105.5}, "sites": [["Sr", "2e", 0.1986, 0.25, 0.2465], ["Cu", "2e", 0.0796, 0.25, 0.5853], ["Sc", "2e", 0.676, 0.25, 0.1618], ["Se", "2e", 0.1067, 0.25, 0.8649], ["Se", "2e", 0.5533, 0.25, 0.8432], ["Se", "2e", 0.7656, 0.25, 0.4726]], "relaxed_in": "r²SCAN", "starting_structure": "a calculated one from the Open Quantum Materials Database"}, "values": {"host_band_gap_eV": 1.3, "stable_charges": [1, -1], "transition_levels": [{"charges": "+1/-1", "above_valence_band_eV": 0.93, "below_conduction_band_eV": 0.37}], "formation_energy_with_fermi_level_at_valence_band_top_eV": {"+1": 1.28, "0": 2.39, "-1": 3.15}, "formation_energy_with_fermi_level_in_mid_gap_eV": 1.93, "growth_for_these_energies": {"favours_the_defect": "most", "chemical_potentials_from_elements_at_0_K_eV": {"H": -0.71}, "in_equilibrium_with": ["H₂ gas at 1000 K and 1 bar"]}, "capture_of_a_carrier": {"charge_before": -1, "captures": "hole", "zero_phonon_line_eV": 0.77, "relaxation_energy_eV": 0.41, "mean_phonon_energy_meV": 62, "huang_rhys_factor": 6.6, "classical_barrier_to_nonradiative_capture_eV": 0.08, "emission_peak_if_radiative_eV": null, "emission_width_at_300_K_eV": null}}, "ground_state": {"method": "r²SCAN", "program": "our DFT code", "energy_above_hull_meV_per_atom": 6, "magnetic_order": "none"}, "notes_on_the_results": {"notes": ["Aligned by the mean electrostatic potential, HSE06's valence-band top lies 0.47 eV below r²SCAN's, and its conduction-band bottom 0.18 eV above r²SCAN's, whose gap is 0.65 eV with the supercell's settings. Unless it is said below, a deep level stays put while those edges move, so its depth changes by that edge's shift.", "The level (+1/−1) takes more than one electron at once (negative U), and there the charge 0 lies 0.17 eV higher.", "At a charge of +1, it has 1 Se at 1.60 Å and 1 Cu at 1.76 Å. At a charge of −1, it has 1 Cu at 1.82 Å and 2 Sc at 1.92 Å.", "At a charge of −1 the defect can capture a hole from the valence-band top, which frees 0.77 eV. The atoms then move, by 2.6 amu^½ Å in mass-weighted distance, and give 0.41 eV to phonons, so the emission peaks at 0.35 eV. Of that relaxation, 0.11 eV is the correction for the cell's size, mostly for the ions' polarisation beyond it. The motion and its forces are only those within the cell. By the forces that set off that motion, the phonons' mean energy is 62 meV, and so the Huang–Rhys factor is 6.6. That makes the band 0.38 eV wide at half its height in the cold, and 0.41 eV at 300 K. The two states' parabolas cross 0.08 eV up, which is the classical barrier to capture without light. Any error in HSE06's gap passes into these energies. This capture is at the level (0/−1), 0.77 eV above the valence-band top and 0.54 eV below the conduction-band bottom. That isn't among the levels above, since the state at a charge of 0 misses being stable by 0.17 eV where it comes nearest. In that state, with one unpaired electron and 37% of the atoms' spin on one Cu and one H, it has 1 Cu at 1.58 Å and 2 Sc at 2.14 Å. Stiff modes rule the phonons' mean energy, so the Huang–Rhys factor is a lower bound. By these energies so much of what the capture frees goes to phonons that it would hardly give light, so its peak and width are only for information. In our tests in GaN, this method's emission peaks were 0.15 to 0.9 eV too low.", "The remaining notes are on the crystal's structure and ground state.", "The crystal lies 6 meV per atom above another structure of this formula, one from OQMD in space group Cmcm."]}, "run_times": {"this_property": ["Our DFT code, r²SCAN single point (12 atoms, 36 k-points): 12 s on 4 vCPUs (AMD EPYC).", "Our DFT code, HSE06 single point with band energies (12 atoms, 48 k-points, bands at 1 k-point): 1.7 min on 16 vCPUs (AMD EPYC).", "Our DFT code, r²SCAN single point with band energies (12 atoms, 72 k-points, bands at 4 k-points): 20 s on 4 vCPUs (AMD EPYC).", "Our DFT code, r²SCAN DFPT Γ-point phonons, permittivity and Born charges with their ground state (12 atoms, 144 k-points, further k-points of its own for the field's response): 2.5 min on 16 vCPUs (AMD EPYC).", "pydefect, finite-size charge corrections, 13 runs: 2 to 3 s each on 4 vCPUs (AMD EPYC), summing to 34 s.", "Its runs, timed or not, include those on the perfect crystal, and any on an element, but not those behind its hull of competing phases."]}}